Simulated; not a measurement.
{"formula": "Er2Ni2Sn", "space_group": "P4/mbm", "property": "plasma frequency and Fermi velocity", "method": {"name": "r²SCAN", "program": "Our DFT code and BoltzTraP2 26.3.1", "known_error": "In our tests on 28 metals, its plasma frequencies missed the measured ones by 13% in the median and were mostly too high, most of all in the magnets Fe and FeSn, at 1.7 and 2.6 times the measured."}, "notes": ["BoltzTraP2 interpolated the bands from 1800 irreducible k-points. The sums over the Fermi surface are at 300 K, without spin–orbit coupling. The plasma frequency is Drude's, unscreened. All electrons are taken to have one mean free path λ, which isn't calculated. Correlations that make electrons heavier are left out.", "The remaining notes are on the crystal's structure and ground state.", "A real form can lie above another if it is made at high pressure or temperature. DFT can also misrank two forms, as r²SCAN puts rutile above anatase, and hcp Co above bcc.", "Er is calculated as trivalent, with its 4f electrons held in the core, so their moment and levels are left out. Its PAW file is pslibrary's, regenerated with an added f projector that was set by agreement with VASP.", "The ground state's values with spin–orbit coupling are our DFT code's without it, plus the changes that VASP finds in r²SCAN, since our DFT code can't add it with our PAW files that hold 4f electrons in the core."], "values": {"plasma_frequency_eV": 4.19, "rms_fermi_velocity_1e5_m_per_s": 4.86, "resistivity_times_mean_free_path_1e-16_ohm_m2": 14.8, "lowest_plasma_frequency_eV": 3.38, "highest_plasma_frequency_eV": 5.46, "resistivity_times_mean_free_path_along_best_axis_1e-16_ohm_m2": 9.81, "resistivity_times_mean_free_path_along_worst_axis_1e-16_ohm_m2": 19.8}, "structure": {"cell": {"a": 7.263, "c": 3.601}, "sites": [["Er", "4g", 0.1734, 0.6734, 0], ["Ni", "4h", 0.3796, 0.8796, 0.5], ["Sn", "2b", 0, 0, 0.5]], "relaxed_in": "r²SCAN", "starting_structure": "a calculated one from the Materials Project"}, "ground_state": {"method": "r²SCAN", "program": "our DFT code", "energy_above_hull_meV_per_atom": 18, "magnetic_order_without_4f_moments": "none"}, "notes_on_the_results": {"notes": ["The plasma frequency is 3.38 eV in the ab plane and 5.46 along c, with a root mean square of 4.19. On their own k-mesh, these sums have 0.54 states per eV and atom at the Fermi level.", "The resistivity times λ is 19.8 × 10⁻¹⁶ Ω m² in the ab plane and 9.81 along c, with a harmonic mean of 14.8.", "The remaining notes are on the crystal's structure and ground state.", "The crystal lies 18 meV per atom above another structure of this formula, one from OQMD in space group Cmmm."]}, "run_times": {"this_property": ["Our DFT code, r²SCAN single point with band energies (10 atoms, 224 k-points, bands at 54 k-points): 21 s on 4 vCPUs (AMD EPYC).", "Our DFT code, r²SCAN single point with band energies, 9 runs (10 atoms, 224 k-points): from 10 s (bands at 285 k-points) to 26 s (bands at 900 k-points) on 16 vCPUs (AMD EPYC), summing to 2.5 min.", "BoltzTraP2, band interpolation and Boltzmann transport, 5 runs (10 atoms): from 4 s (8 bands, 54 irreducible k-points) to 28 s (10 bands, 1,800 irreducible k-points) on 4 vCPUs (Intel Xeon), summing to 58 s.", "Together these used 44 vCPU-minutes."]}}